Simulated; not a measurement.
{"formula": "Sn(SO3)2", "space_group": "P2_1/c", "property": "point defect", "of": {"defect": "Cl on O's site", "site": ["O", "4e", 0.0859, 0.0769, 0.7522]}, "method": {"name": "r²SCAN supercell at one k-point, searched from several starting structures in PBEsol, corrected for its size, and set against HSE06's band edges", "program": "VASP 6.6.1, with our DFT code for the band edges and the permittivity, and pydefect 0.10.1 for the correction"}, "notes": ["The remaining notes are on the crystal's structure and ground state.", "The gap in r²SCAN is typically 20 to 30% too narrow, by our tests."], "caution": "Some of these results are doubtful; see the notes after them.", "structure": {"cell": {"a": 4.734, "b": 8.421, "c": 7.083, "beta": 114}, "sites": [["Sn", "2a", 0, 0, 0], ["S", "4e", 0.3432, 0.1589, 0.7092], ["O", "4e", 0.0859, 0.0769, 0.7522], ["O", "4e", 0.2746, 0.1619, 0.2107], ["O", "4e", 0.3693, 0.6511, 0.581]], "relaxed_in": "r²SCAN", "starting_structure": "a guess, made by putting other elements into another crystal's structure, and relaxing or resizing it with learned potentials"}, "values": {"host_band_gap_eV": 4.38, "stable_charges": [1, 0, -1], "transition_levels": [{"charges": "+1/0", "above_valence_band_eV": 2.12, "below_conduction_band_eV": 2.26}, {"charges": "0/-1", "above_valence_band_eV": 3.56, "below_conduction_band_eV": 0.82}], "formation_energy_with_fermi_level_at_valence_band_top_eV": {"+1": -0.35, "0": 1.77, "-1": 5.33}, "formation_energy_with_fermi_level_in_mid_gap_eV": 1.77, "growth_for_these_energies": {"favours_the_defect": "most", "chemical_potentials_from_elements_at_0_K_eV": {"Cl": -1.2, "O": -1.72}, "in_equilibrium_with": ["the phases into which the crystal would decompose, in its place", "Cl₂ gas at 1000 K and 1 bar", "elemental S", "solid SnO₂ from the Materials Project", "solid Sn(SO₄)₂ from the Materials Project"]}, "unpaired_electrons": {"+1": 0, "0": 1, "-1": 0}, "capture_of_a_carrier": {"charge_before": 1, "captures": "electron", "zero_phonon_line_eV": 2.26, "relaxation_energy_eV": 1.87, "mean_phonon_energy_meV": 43, "huang_rhys_factor": 43.3, "classical_barrier_to_nonradiative_capture_eV": 0.02, "emission_peak_if_radiative_eV": null, "emission_width_at_300_K_eV": null}}, "ground_state": {"method": "r²SCAN", "program": "our DFT code", "energy_above_hull_meV_per_atom": 53, "magnetic_order": "none"}, "notes_on_the_results": {"notes": ["Charges from +1 to −1 were calculated, in a supercell of 72 atoms whose images lie 10.0 Å apart. There, at one mean-value k-point, away from Γ, VASP relaxed 13 defect structures with PBEsol, and then, with r²SCAN, the best at each charge that the defect held. A relaxation stops, often at its first step in the second functional, once it is predicted to gain under 4 meV more in the first or 8 meV in the second, and that gain is counted. One that runs out of steps may have up to 50 meV left. The size correction (after Kumagai and Oba) uses a static permittivity of 5.1 to 9.1 by axis. Of three sites it is on the one that is lowest at a charge of +1, by 0.23 and 0.41 eV in PBEsol. Its other charges were started only there, and on another site its levels may differ.", "Aligned by the mean electrostatic potential, HSE06's valence-band top lies 0.66 eV below r²SCAN's, and its conduction-band bottom 0.24 eV above r²SCAN's, whose gap is 3.48 eV with the supercell's settings. These values leave out spin–orbit coupling, which hardly changes the ground state's gap. Unless it is said below, a deep level stays put while those edges move, so its depth changes by that edge's shift.", "At a charge of +1, it has 1 S at 2.24 Å and 1 Sn at 2.61 Å, where O had 1 S at 1.53 Å and 1 Sn at 2.06 Å, and lies 0.6 Å off the site. At a charge of 0, with one unpaired electron and 57% of the atoms' spin on one S, it has 1 Sn at 2.34 Å, where O had 1 S at 1.53 Å and 1 Sn at 2.06 Å (of which 1 S is now 2.92 Å away), and lies 0.6 Å off the site, and one S atom has moved 1.0 Å away from the defect's site. At a charge of −1, it has 1 Sn at 2.30 Å, where O had 1 S at 1.53 Å and 1 Sn at 2.06 Å (of which 1 S is now 3.13 Å away), and lies 0.5 Å off the site, and one S atom has moved 1.3 Å away from the defect's site.", "These energies put the crystal 53 meV per atom above its competing phases of other formulas, so it is taken as level with them, which narrows the chemical potentials' range or fixes them.", "At a charge of +1 the defect can capture an electron from the conduction-band bottom, which frees 2.26 eV. The atoms then move, by 5.3 amu^½ Å in mass-weighted distance, and give 1.87 eV to phonons, so the emission peaks at 0.39 eV. Of that relaxation, 0.32 eV is the correction for the cell's size, mostly for the ions' polarisation beyond it. The motion and its forces are only those within the cell. By the forces that set off that motion, the phonons' mean energy is 43 meV, and so the Huang–Rhys factor is 43. That makes the band 0.67 eV wide at half its height in the cold, and 0.81 eV at 300 K. The two states' parabolas cross 0.02 eV up, which is the classical barrier to capture without light. Any error in HSE06's gap passes into these energies. Stiff modes rule the phonons' mean energy, so the Huang–Rhys factor is a lower bound. By these energies so much of what the capture frees goes to phonons that it would hardly give light, so its peak and width are only for information. The electron is taken from its band's edge, though by this method it first traps itself in this crystal, by 0.78 eV, which would lower the zero-phonon line by as much. In our tests in GaN, this method's emission peaks were 0.15 to 0.9 eV too low.", "Cl₂ and O₂ are taken as no richer than at 1000 K and 1 bar, and all else is at 0 K. With the Fermi level less than 0.35 eV above the valence-band top its energy is below zero, so it would form until it had pushed the Fermi level back. No growth is in equilibrium with so unstable a crystal. Its own atoms' chemical potentials are on average 0.05 eV higher than those that are used, and one element's may be many times that, which would shift the formation energies, but not the levels.", "By this method, the last electron at a charge of −1 is bound hardly more deeply, if at all, than one that traps itself in the perfect crystal, which gains 0.78 eV with its self-interaction avoided. So it may belong or pass to the host, and that charge may not be stable. Only the nearest neighbours are listed, so longer bonds may be left out. HSE06 often makes so wide a gap too narrow, by a few tenths of an eV or, in the widest, by over 2 eV, so levels may lie further from one edge or both than is given, and one just inside the true gap may be missed. The edges' error also passes into the formation energies of charged states, and of those with a shallow or localised carrier."], "on_the_method": {"known_error": "Twenty donors' levels were 0.15 eV from measured ones on average, but the seven deeper than 0.1 eV were 0.4 off and the worst 1.4; formation energies were 0.5 eV off for Schottky and Frenkel pairs, nearly all in halides, and a like calculation of neutral oxygen vacancies was 0.8 eV off."}}, "run_times": {"this_property": ["Our DFT code, r²SCAN single point (18 atoms, 40 k-points): 17 s on 4 vCPUs (Intel Xeon).", "Our DFT code, HSE06 single point with band energies (18 atoms, 24 k-points, bands at 2 k-points): 40 s on 16 vCPUs (AMD EPYC).", "Our DFT code, r²SCAN single point with band energies (18 atoms, 72 k-points, bands at 4 k-points): 32 s on 4 vCPUs (Intel Xeon).", "Our DFT code, r²SCAN DFPT Γ-point phonons, permittivity and Born charges with their ground state (18 atoms, 40 k-points, further k-points of its own for the field's response): 29 s on 16 vCPUs (AMD EPYC).", "pydefect, finite-size charge corrections, 13 runs: 2 to 4 s each on 4 vCPUs (AMD EPYC), summing to 38 s.", "Its runs, timed or not, include those on the perfect crystal, and any on an element, but not those behind its hull of competing phases."]}}